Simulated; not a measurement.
{"formula": "Cu2As4S3Cl2", "space_group": "P2_1/m", "property": "Bader charges", "method": {"name": "r²SCAN+rVV10, with Bader's analysis of the density", "program": "our DFT code", "known_error": "In our tests on over 100 crystals, our DFT code's and VASP's mean charges of an element differed by 0.01 e in the median, and by about 0.3 e at most, in perchlorates, where our DFT code's match a calculation with all the electrons."}, "notes": ["Sites are numbered by element in the order of the structure's list, and are given only where an element's atoms differ by 0.05 e or more.", "A Bader charge is not an oxidation state: in a salt it's usually smaller, and in an alloy it also counts how the atoms share the space.", "Our own script averages the atoms' charges, and gives any maximum of the density on a bond between two like atoms of a non-metal or metalloid to those atoms.", "The remaining notes are on the crystal's structure and ground state.", "r²SCAN binds monovalent Cu in halides too weakly against divalent Cu and the metal, by 0.3 to 0.5 eV for each Cu atom in our tests against measurement. So it makes the real CuCl, CuBr and CuI unstable, and halides with less Cu too stable.", "r²SCAN+rVV10 puts Cu's and Ag's filled d levels too high, so such a compound's gap is typically 0.6 to 1.1 eV too narrow, and can close."], "values": {"mean_charges_e": {"Cu": 0.63, "As": 0.46, "S": -0.59, "Cl": -0.67}, "charges_of_unlike_sites_e": {"As1": 0.85, "As2": 0.31, "As3": 0.34}, "mean_basin_volumes_Å3": {"Cu": 13.2, "As": 23.5, "S": 22.9, "Cl": 27.3}}, "structure": {"cell": {"a": 6.144, "b": 6.897, "c": 11.793, "beta": 102.91}, "sites": [["Cu", "4f", 0.0573, 0.0321, 0.1901], ["As", "2e", 0.4931, 0.25, 0.898], ["As", "2e", 0.5784, 0.25, 0.5958], ["As", "4f", 0.2379, 0.0691, 0.6086], ["S", "2e", 0.7609, 0.25, 0.7866], ["S", "4f", 0.304, -0.0022, 0.8003], ["Cl", "2e", 0.1081, 0.25, 0.0507], ["Cl", "2e", 0.2093, 0.25, 0.3512]], "relaxed_in": "r²SCAN+rVV10", "starting_structure": "a calculated one from the Materials Project"}, "ground_state": {"method": "r²SCAN+rVV10", "program": "our DFT code", "energy_above_hull_meV_per_atom": 33, "magnetic_order": "none"}, "run_times": {"this_property": ["Our DFT code, r²SCAN+rVV10 single point with Bader charges (22 atoms, 90 k-points): 30 s on 16 vCPUs (AMD EPYC)."]}}